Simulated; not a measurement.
{"property": "binding energies and charge levels of a defect pair", "host": "silicon", "formula": "Si", "space_group": "Fd-3m", "defect": "B on a site of Si next to B on a site of Si", "symbol": "B_Si–B_Si", "method": "The defects' values and the gaps are calculated by DFT, and not measured. The main ones are the hybrid HSE06's, with r²SCAN's beside them where those were obtained. The program is the DFT code (and for some runs version 0.2.0), a plane-wave PAW code, at 420 eV, with one mean-value k-point in each supercell. In every functional the cell is held at r²SCAN's lattice, and the host's sites and the distances between them are r²SCAN's. At each charge r²SCAN relaxed many starts in the small cell (sites, bonds made or broken, spins and random moves), and the best of those in the main cell. HSE06 then relaxed the best few at the charges that might be stable, with further starts where a carrier might settle on one atom. In the main cell the lowest states' energies add r²SCAN's change from that k-point to a 2×2×2 mesh. Charged cells have Kumagai and Oba's correction (Phys. Rev. B 89, 195205), by our own code, with the static permittivity. Band edges are the perfect crystal's in the same functional, a hybrid's from a coarse mesh plus r²SCAN's change to a fine one, and they aren't shifted to the measured gap. As a check of the size, r²SCAN's lowest structures were relaxed again in the large cell. There is no spin–orbit coupling, dispersion term or vibrational energy. Each run's spin is collinear and fixed. Open shells with no net spin were tried only on dangling bonds in a covalent crystal, or where some moments had turned over by themselves. Holes on separate anions were mostly tried only with parallel spins, so their net spin is undecided.", "known_error": "Against 60 measured levels of pairs, most of them in Si and none a deep one in an oxide, this method's HSE06 missed by 0.09 eV on average and by at most 0.42, so close levels or spins may be in the wrong order, and 14 of the 60 came out metastable or at or beyond a band's edge. Against 18 measured binding energies HSE06 missed by 0.21 eV on average and by at most 0.74, nearly always binding too strongly. Other functionals' values weren't checked against measurements. Levels in wide-gap oxides and nitrides are probably less sure, since they move with the share of exact exchange. The large cell moved about 95% of r²SCAN's levels and bindings by 0.09 eV or less, though it tends to move a layered host's further. Searching 61 defects again, with three times the random moves, found a lower state in HSE06 for 5 of them, by 0.2 to 0.5 eV, and at 7 of 183 stable charges.", "definitions": "The two parts are nearest neighbours of their kinds of site, and an interstitial lies beside its partner or on an atom beside it. A binding energy is the separate parts' energy less the pair's, so it's positive where they attract. At a fixed charge the parts share it in the cheapest way that their counted states allow, which may leave a hole (h⁺) or an electron (e⁻) to the crystal. At a given Fermi level each has its own stable charge, and electrons come and go at that level. A neutral defect is the lowest of its neutral state and its charged ones with their carriers given to the crystal, at the band's edge or self-trapped. Each charge has the lowest sites, shape and spin that were found for it, so a level may join states on unlike sites. Levels are thermodynamic. Stable charges, structures and unlabelled values are HSE06's. A level at or just beyond an edge is of a localised state, and may lie inside the real gap, above all where HSE06's is too narrow. Another functional's values are for the same charges, from its own valence band, and may lie outside its own gap. They're left out where no such state was obtained in it, or its lowest isn't counted. A state isn't counted if a carrier has over 30% of its weight spread on the far half of the atoms, so shallow, hydrogen-like levels are missing, and such a donor or acceptor shows as charged across the gap. Nor is one in which the host breaks down at an extreme charge, by joining its anions with more holes than the parts bring or by further atoms leaving their sites, though most that have a milder charge's shape do count, as do most pairs with v_O at +2. Such states weren't searched in full. A state's energy is its cell's less the perfect cell's, with its electrons exchanged at the valence band's top and no reservoir for its atoms. Its nearest atoms are in Å from its middle. An atom's moment is the spin in its share of the cell, which can be a neighbour's dangling bond's. A small v is a vacancy.", "notes_with_values_in_HSE06_unless_they_name_another_method": [], "band_gap_eV": {"HSE06": 1.14, "r2SCAN": 0.77}, "binding_energies": {"at_fixed_charge": [{"reaction": "B_Si(-1) + B_Si(-1) + 2 h⁺ → B_Si–B_Si(0)", "binding_eV": {"HSE06": -0.51}}, {"reaction": "B_Si(-1) + B_Si(-1) → B_Si–B_Si(-2)", "binding_eV": {"HSE06": -1.06, "r2SCAN": -1.04, "r2SCAN_in_the_large_cell": -1.02}}], "by_fermi_level_in_HSE06": [{"fermi_level": "the valence band's top", "reaction": "B_Si(-1) + B_Si(-1) → B_Si–B_Si(0) + 2 e⁻", "binding_eV": {"HSE06": -0.51}}, {"fermi_level": "mid-gap", "reaction": "B_Si(-1) + B_Si(-1) → B_Si–B_Si(-2)", "binding_eV": {"HSE06": -1.06}}, {"fermi_level": "the conduction band's bottom", "reaction": "B_Si(-1) + B_Si(-1) → B_Si–B_Si(-2)", "binding_eV": {"HSE06": -1.06}}], "between_neutral_defects_in_HSE06": {"binding_eV": {"HSE06": -0.51}, "with_their_carriers_in_the_crystal": ["B_Si(-1)"]}, "further_apart_in_r2SCAN": {"charge": -2, "about": "Some pairings beyond nearest neighbours, on the nearest pair's kinds of site, each relaxed once at its spin, with no search. A negative energy means that it's bound more strongly.", "pairings": [{"sites_apart_Å": 3.85, "energy_above_the_nearest_pair_eV": {"r2SCAN": -0.6}}, {"sites_apart_Å": 4.52, "energy_above_the_nearest_pair_eV": {"r2SCAN": -0.75}}, {"sites_apart_Å": 5.45, "energy_above_the_nearest_pair_eV": {"r2SCAN": -0.79}}]}}, "stable_charges_in_HSE06": [0, -2], "charge_transition_levels": [{"transition": "(0/-2)", "above_valence_band_eV": {"HSE06": 0.27, "r2SCAN": 0.1, "r2SCAN_in_the_large_cell": 0.1}, "below_conduction_band_in_HSE06_eV": 0.87}], "parts_alone": {"B_Si": {"stable_charges_in_HSE06": [-1], "charge_transition_levels": []}}, "states": [{"method": "HSE06, with r²SCAN's change to the finer mesh in its energy", "charge": 0, "stable_for_fermi_levels_eV": [0.0, 0.27], "net_spin_μB": 0, "structure": "One B lies 0.53 Å from a 4-fold site of Si, with 3 Si at 2.04 Å. One B lies 0.53 Å from a 4-fold site of Si, with 3 Si at 2.04 Å. Those two atoms are 3.41 Å apart.", "energy_eV": {"HSE06": 963.647}, "of_which_Kumagai_Oba_correction_eV": 0, "nearest_atoms": ["B -0.99 0.99 0.99", "B 0.99 -0.99 -0.99", "Si 1.94 0.53 -1.94", "Si -1.94 -0.53 1.94", "Si 1.94 -1.94 0.54", "Si -0.54 -1.94 -1.94", "Si -1.94 1.94 -0.54", "Si 0.54 1.94 1.94"]}, {"method": "HSE06, with r²SCAN's change to the finer mesh in its energy", "charge": -2, "stable_for_fermi_levels_eV": [0.27, 1.14], "net_spin_μB": 0, "structure": "One B lies on a 4-fold site of Si, with 1 B at 1.87 Å and 3 Si at 2.11 Å. One B lies on a 4-fold site of Si, with 1 B at 1.87 Å and 3 Si at 2.11 Å. Those two atoms are 1.87 Å apart.", "energy_eV": {"HSE06": 964.192}, "of_which_Kumagai_Oba_correction_eV": 0.513, "nearest_atoms": ["B -0.54 0.54 0.54", "B 0.54 -0.54 -0.54", "Si -0.53 -1.83 -1.83", "Si -1.83 1.83 -0.53", "Si 1.83 -1.83 0.53", "Si 0.53 1.83 1.83", "Si 1.83 0.53 -1.83", "Si -1.83 -0.53 1.83"]}], "search": {"charges_tried": [-4, -3, -2, -1, 0, 1, 2], "r2SCAN_relaxations_in_the_small_cell": 262, "r2SCAN_relaxations_in_the_main_cell": 11, "HSE06_relaxations": 3}, "host_crystal": {"lattice": "relaxed in r²SCAN", "primitive_cell_Å": ["0.0000 2.7221 -2.7221", "-2.7221 -2.7221 0.0000", "0.0000 2.7221 2.7221"], "atoms_Å": ["Si -2.0415 0.6805 -2.0416", "Si -0.6805 2.0416 2.0416"], "static_permittivity_in_r2SCAN_xx_yy_zz": [11.7, 11.7, 11.7], "supercells": {"small": {"atoms": 64, "nearest_image_Å": 10.9}, "main": {"atoms": 216, "nearest_image_Å": 16.3, "matrix": [[-3, -6, -3], [-3, 0, 3], [-3, 0, -3]], "k_point": [0.23, -0.23, -0.25]}, "large": {"atoms": 512, "nearest_image_Å": 21.8}}}, "run_times": ["search of many r²SCAN relaxations, four at a time, in the small cell, 9 runs (64 atoms): 269 to 1,091 s each on 16 vCPUs (AMD EPYC).", "r²SCAN relaxation, in the main cell, 15 runs: 70 to 386 s each on 8 vCPUs (AMD EPYC).", "HSE06 band edges, in the primitive cell (2 atoms): 7 s on 32 vCPUs (AMD EPYC).", "r²SCAN band edges, in the primitive cell, 2 runs (2 atoms): 6 to 14 s each on 32 vCPUs (AMD EPYC).", "HSE06 relaxation, in the main cell, 4 runs: 7 to 516 s each on one H100.", "r²SCAN single point, in the main cell on 2×2×2 k-points, 8 runs: 87 to 142 s each on 16 vCPUs (AMD EPYC).", "r²SCAN single point, in the main cell, 2 runs: 57 to 63 s each on 8 vCPUs (AMD EPYC).", "r²SCAN relaxation, in the large cell: 113 s on 32 vCPUs (AMD EPYC).", "r²SCAN relaxation, in the large cell, 2 runs: 8 s each on one H100."]}